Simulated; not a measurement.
{"formula": "C12H16O2", "space_group": "P2_1/c", "property": "orbital make-up of the electronic states", "method": {"name": "r²SCAN+rVV10, with Löwdin's projections of the states", "program": "our DFT code", "known_error": "In our tests on 61 crystals, our DFT code and VASP agreed within 0.05 eV on a centre and 1 point on a share nine times in ten, but another choice of orbitals often changes a share by 10 to 60% of itself, and typically moves a centre by 0.1 eV, or by 0.3 for an early metal's d and 0.7 for a metal's p."}, "notes": ["Our DFT code projects the states on free atoms' orbitals, made orthogonal by Löwdin's method, and our own script averages over energy, so counts and shares are approximate.", "A shell's centre is the mean energy of the middle 80% of its filled states, over all its element's atoms, and its marks are the means around their 10% and 90% points. Its count includes its share of the bonds, so a formally empty shell has one too.", "What a shell has below the lowest energy that is counted, as in the 2s bands of N, O and F, is left out, so its count can be short.", "Energies are from the valence-band top, and states are counted down to −12 eV. A shell may have gaps between its marks, so its centre is a mean and needn't be a level. Weight in a distant band can pull a mark far out, and the centre too.", "The shares of the highest filled and the lowest empty state are means over any states that are degenerate with them. Those within 0.3 eV can differ, since a flatter band nearby can outweigh that state.", "The rest of the states lies in shells that aren't named, such as most elements' outer s, or in no orbital, as between the atoms.", "The remaining notes are on the crystal's structure and ground state.", "In a crystal of molecules, the gap in r²SCAN+rVV10 was typically 35 to 45% narrower than by G₀W₀ in our tests."], "values": {"filled_shells": {"C 2p": {"electrons_per_atom": 2.8, "centre_eV": -4.59, "lower_mark_eV": -8.4, "upper_mark_eV": -1.6}, "H 1s": {"electrons_per_atom": 0.7, "centre_eV": -4.93, "lower_mark_eV": -9.4, "upper_mark_eV": -2.3}, "O 2p": {"electrons_per_atom": 4.6, "centre_eV": -3.59, "lower_mark_eV": -6.8, "upper_mark_eV": -0.2}}, "shares_within_0.3_eV_of_the_valence_band_top_percent": {"O 2p": 52, "C 2p": 41, "H 1s": 5, "the rest": 2}, "shares_within_0.3_eV_of_the_conduction_band_bottom_percent": {"C 2p": 59, "O 2p": 24, "H 1s": 8, "the rest": 8}, "shares_of_the_highest_filled_state_percent": {"O 2p": 52, "C 2p": 41, "H 1s": 5, "the rest": 2}, "shares_of_the_lowest_empty_state_percent": {"C 2p": 60, "O 2p": 24, "H 1s": 7, "the rest": 9}}, "structure": {"cell": {"a": 6.97, "b": 6.235, "c": 11.767, "beta": 115.76}, "sites": [["C", "4e", 0.0038, 0.0715, 0.317], ["C", "4e", 0.0879, 0.0951, 0.4587], ["C", "4e", 0.1122, 0.6355, 0.0183], ["C", "4e", 0.2366, 0.5692, 0.2439], ["C", "4e", 0.2757, 0.2462, 0.5134], ["C", "4e", 0.302, 0.6699, 0.1475], ["H", "4e", 0.0962, 0.7643, 0.9518], ["H", "4e", 0.229, 0.0944, 0.972], ["H", "4e", 0.2845, 0.0994, 0.7635], ["H", "4e", 0.2987, 0.652, 0.3344], ["H", "4e", 0.3343, 0.2385, 0.1153], ["H", "4e", 0.3245, 0.6578, 0.6652], ["H", "4e", 0.4056, 0.1895, 0.4928], ["H", "4e", 0.4505, 0.6038, 0.1521], ["O", "4e", 0.1151, 0.0511, 0.2616]], "relaxed_in": "r²SCAN+rVV10", "starting_structure": "a measured one from the Crystallography Open Database"}, "ground_state": {"method": "r²SCAN+rVV10", "program": "our DFT code", "energy_above_hull_meV_per_atom": 147, "magnetic_order": "none"}, "notes_on_the_results": {"notes": ["The remaining notes are on the crystal's structure and ground state.", "Its volume ends 6% smaller than in the measured structure from which it began. The calculation leaves out thermal and zero-point expansion."]}, "run_times": {"this_property": ["Our DFT code, r²SCAN+rVV10 single point with density of states (60 atoms, 48 k-points, 432-point k-mesh for the density of states): 1.7 min on 16 vCPUs (Intel Xeon)."]}}